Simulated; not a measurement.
{"property": "XPS core-level shifts at a defect", "host": "α-Al₂O₃", "formula": "Al2O3", "space_group": "R-3c", "defect": "Re on a site of Al", "symbol": "Re_Al(-2)", "charge": -2, "series": ["Core-level shifts of the host's atoms around a guest on a site of Al in α-Al₂O₃"], "method": "Every value is calculated by DFT, and not measured, in the plane-wave PAW program VASP 6.6.1. The cell has 190 sites, on a lattice from r²SCAN in our DFT code, with one mean-value k-point, a cutoff of 410 eV and the PAW files Al_GW, O and Re_pv. The start is the lowest state of this charge in an earlier search of many sites, shapes and spins, in r²SCAN and HSE06. Its relaxation is in the meta-GGA r²SCAN, as a closed shell. That state's bonds, charges and core levels are used to choose at most three atoms, within 5.5 Å of the defect. On that structure, r²SCAN, the screened hybrid HSE06 and the GGA PBEsol give each one's binding energy as the difference of two total energies (ΔSCF), without and with a whole core hole. Its electron leaves the cell, the valence electrons relax, and the atoms and the other core electrons are held. The hole has no spin, and there is no spin–orbit coupling. Such an energy holds a constant of the PAW file, so only its shift is given, from a reference in the same supercell. Our own code aligns each cell with the perfect one by its far atoms' core levels, and takes out the potential of a charged defect's images, as Kumagai and Oba's point charges (Phys. Rev. B 89, 195205) in the crystal's calculated static permittivity. Bader charges are from critic2, with the smooth valence density summed in the whole density's basins, so they can differ from all-electron ones. The warm-ups start from neutral atoms' density, which in a charged cell draws a harmless warning from VASP's mixer (BRMIX).", "definitions": "A positive shift is to a higher binding energy. It's that between two peaks of one sample, with one Fermi level, in the limit of few defects. A defect that moves the Fermi level also moves all the peaks together, which isn't counted. A charged defect's own potential is counted, with no screening by free carriers or by a nearby defect of the other sign. The initial-state part is from the Kohn–Sham core level in the ground state, and the screening part is the rest, which is negative where the electrons screen the hole better than at the reference. The final state is the one that an SCF with a closed shell reached, and there are no satellites, widths or intensities. Few atoms lie beside a dilute defect, so a shift doesn't show that its peak could be seen. A small v is a vacancy.", "lab_check": "This method missed its lab check, whose mark was a mean miss of 25%. On 36 shifts of a host's atom with one or two known bonds changed, r²SCAN's mean miss was 0.63 eV, or 56% of the measured shifts' mean size (59% in HSE06 and 52% in PBEsol). Of the 34 that were measured at 0.3 eV or more, it gave 33 the right sign and 1 almost no shift, but it gave the smaller shift of Si–H in silicon the wrong sign. All are lines of O, C, Si, Ge or As, so no metal's line was checked, and none was measured at a lone defect in a bulk crystal. They are of the same bond at a surface, at an interface or in a film, where its strain, screening and charge differ. Our shift was too large in 13 of the 14 where our defect was charged (mostly O–H), and too small in 15 of the 22 where it was neutral. On 6 shifts between two forms of a guest, mostly in heavily doped or implanted samples, r²SCAN's mean miss was 2.55 eV (89%), with every sign right. Most of that miss is from two shifts in SiO₂ between forms of opposite charge, which it made about 2.5 times too large.", "known_error": "In our tests in r²SCAN, a cell about twice as large moved 35 shifts at 16 charged defects by a mean 0.02 eV (1.5% of their mean size) and at most 0.08, and 12 shifts at 6 neutral ones by a mean 0.04 eV (6%) and at most 0.15, at a deep defect in silicon. A cutoff of 600 eV with harder PAW files for the light elements moved 20 shifts by a mean 0.01 eV (0.7%). Like atoms' core levels in the perfect cells differ by up to 0.04 eV, and mostly by under 0.01, so a shift of under 0.1 eV means little. Searching 47 defects again, with three times the random moves, found a state that was over 0.1 eV lower at 5 of their 154 stable charges (3%), all in oxides.", "notes": ["Re's own line isn't given, as this defect is the reference for Re's other forms in this crystal.", "In our tests on a few gas molecules, the frozen core of this PAW file for Al put two Al 2p shifts a mean 0.15 eV (12%) off all-electron ΔSCF's in PySCF."], "lines": [{"line": "O 1s", "atom": "O7", "which": "the O whose bonds the defect changes most, or one of several such, which is on or near a site of its own, 2.2 Å from the nearest part of the defect", "neighbours_in_r²SCAN": "3 Al at 1.77 to 1.90 Å and 1 Re at 2.16 Å", "Bader_charge_in_r²SCAN_e": -1.61, "against": "the line of O in the perfect crystal", "shift_eV": {"r²SCAN": -1.62, "HSE06": -1.57, "PBEsol": -1.5}, "agreement_between_methods": "The three methods agree on the sign. They span 0.12 eV, or 8% of their mean size.", "parts_in_r²SCAN_eV": {"initial_state": -1.44, "screening": -0.18}, "alignment_and_images_included_in_r²SCAN_eV": -0.66, "reference_sites_in_r²SCAN": [{"neighbours": "4 Al at 1.86 to 1.97 Å", "Bader_charge_e": -1.67}]}, {"line": "Al 2p", "atom": "Al8", "which": "of the Al at and around the defect, the one with the largest initial-state shift, which is on or near a site of its own, 2.5 Å from the nearest part of the defect", "neighbours_in_r²SCAN": "6 O at 1.90 to 1.97 Å", "Bader_charge_in_r²SCAN_e": 2.5, "against": "the line of Al in the perfect crystal", "shift_eV": {"r²SCAN": -1.24, "HSE06": -1.18, "PBEsol": -1.22}, "agreement_between_methods": "The three methods agree on the sign. They span 0.06 eV, or 5% of their mean size.", "parts_in_r²SCAN_eV": {"initial_state": -0.98, "screening": -0.26}, "alignment_and_images_included_in_r²SCAN_eV": -0.66, "reference_sites_in_r²SCAN": [{"neighbours": "6 O at 1.86 to 1.97 Å", "Bader_charge_e": 2.51}]}], "structure_in_r²SCAN": {"shape": "One Re lies on a 6-fold site of Al, with 6 O at 2.16 Å and 4 Al at 2.49 to 2.66 Å.", "largest_force_eV_per_Å": 0.03, "nearest_and_most_shifted_atoms": {"columns": "atom, x, y and z (Å from the defect's middle), Bader charge (e), and initial-state shift (eV; Al 2p and O 1s) from its own site in the perfect crystal, or for one of the defect's own atoms from its reference", "rows": ["Re1 0.000 0.000 0.000 +0.57 –", "O2 0.843 -1.412 -1.400 -1.60 -1.21", "O3 0.803 1.434 -1.401 -1.60 -1.21", "O4 -1.644 -0.024 -1.400 -1.60 -1.21", "O5 -1.041 -1.546 1.092 -1.61 -1.44", "O6 1.861 -0.129 1.092 -1.61 -1.44", "O7 -0.819 1.675 1.093 -1.61 -1.44", "Al8 0.001 0.000 -2.492 +2.50 -0.98", "Al9 0.002 2.640 -0.326 +2.51 -0.93", "Al10 -2.288 -1.320 -0.326 +2.51 -0.93", "Al11 2.288 -1.323 -0.326 +2.51 -0.93", "O12 1.465 2.761 0.988 -1.68 -0.75", "O13 1.659 -2.649 0.987 -1.68 -0.75", "O14 -3.124 -0.113 0.988 -1.68 -0.75", "Al15 2.375 1.391 1.827 +2.51 -0.94", "Al16 -2.393 1.361 1.828 +2.51 -0.94", "Al17 2.430 1.385 -2.070 +2.50 -0.97"]}, "primitive_cell_Å": ["-4.7596 0.0000 0.0000", "2.3798 -4.1219 0.0000", "-2.3798 1.3740 4.3321"], "supercell_matrix": [[-2, -3, -1], [0, 2, -1], [3, 0, -1]], "nearest_image_Å": 12.7}, "run_times": ["r²SCAN relaxation in VASP, with core levels and a triplet's single point (190 atoms): 829 s on 16 vCPUs (AMD EPYC).", "r²SCAN relaxation of the perfect cell in VASP, with core levels and Bader charges (190 atoms): 284 s on 16 vCPUs (AMD EPYC).", "r²SCAN single point in VASP, and its Bader charges in critic2, 2 runs (190 atoms): 226 to 1,624 s each on 16 vCPUs (AMD EPYC).", "r²SCAN single points without a core hole and with each, in VASP, from a semilocal warm-up, 3 runs (190 atoms): 305 to 505 s each on 16 vCPUs (AMD EPYC).", "HSE06 single point without a core hole, in VASP, from a semilocal warm-up, 2 runs (190 atoms): 979 to 1,104 s each on 16 vCPUs (AMD EPYC).", "HSE06 single point with a core hole, in VASP, from a semilocal warm-up, 4 runs (190 atoms): 1,020 to 1,371 s each on 16 vCPUs (AMD EPYC, Intel Xeon).", "PBEsol single points without a core hole and with each, in VASP, from a semilocal warm-up, 3 runs (190 atoms): 177 to 247 s each on 16 vCPUs (AMD EPYC, Intel Xeon).", "PBEsol single point without a core hole, in VASP, from a semilocal warm-up (190 atoms): 63 s on 16 vCPUs (Intel Xeon)."]}